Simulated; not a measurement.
{"material": "α-In₂Se₃-type Ga₂Te₃ (fourfold side up) on α-In₂Se₃-type Ga₂Te₃ (fourfold side down), parallel", "series": ["One layer on α-In₂Se₃-type Ga₂Te₃ (fourfold side down), parallel, on a common lattice: the upper layer changes", "α-In₂Se₃-type Ga₂Te₃ (fourfold side up) on one layer, parallel, on a common lattice: the lower layer changes", "Bilayers of one compound, of α-In₂Se₃'s type, with a centre of inversion: the compound changes"], "method": "Plane-wave PAW DFT in VASP, with static nuclei and a dipole correction, for a free-standing stack. It's relaxed in r²SCAN+rVV10 at 480 eV and 9×9 k-points, and again in each of rev-vdW-DF2, optB86b-vdW and LDA, on that method's own lattice. The lattice is the lone layer's. HSE06-D3(BJ) gives single points on the r²SCAN+rVV10 structures, at 480 eV and 9×9 k-points. Levels are generalised Kohn–Sham ones, on the mesh and the lines of symmetry, or for HSE06 on its mesh and at the main method's edges and valleys. Spin–orbit coupling is left out unless it's named, and starts with spin were tried in r²SCAN+rVV10. Each layer's type of structure is assumed, and it may never have been made in that form. The whole upper layer is shifted along the cell's long diagonal, and at each shift only its mean place in the plane is held. Each stacking keeps its symmetry, which in the hollows is threefold. Barriers and stresses are read from a Fourier series through those energies and slopes. Real bilayers switch by moving their walls, so the barrier gives no coercive field. Where a gap is closed, or so small that the smearing lets charge cross it, those k-points are too few. So unless a doubt says otherwise, the levels there, and any step and moved electrons, are from single points with 30×30 k-points and a smearing of 0.01 eV. Two hollows whose steps are subtracted share those settings. A stacking's energy is also from those points if both it and the first hollow have one. The structures, modes, binding energies, sliding curves and barriers keep the usual settings. The FFT grids are set by hand, so that compared runs share them, and VASP warns wherever one is under its accurate size.", "definitions": "In the eclipsed stacking the facing anions lie over each other, and the hollow ones are a third and two thirds of the cell's long diagonal from it. A stacking's letters are its planes' sites from the bottom, with capitals for the anions and a space between layers. Two layers are parallel if the sites run the same way from the first plane of each to its second. The binding energy is against the layers alone on the same lattice, per area of one interface, and a spacing is between the facing planes of atoms.", "known_errors": ["Against measurements, r²SCAN+rVV10's mean absolute error, as a share of their mean, is 16% for the steps of BN's and four dichalcogenides' parallel stacks of 2 to 6 layers (chiefly Wang et al., arXiv:2108.07659, and Cao et al., arXiv:2407.20303; 14 values, mostly too low; 18% in changes between like cases, with 13 of 16 the right way; mark met); 2.8% for a BN bilayer's steps up to 1.7 GPa (arXiv:2609.30491; 5 values, mostly too high; 13% in changes between like cases, with 10 of 10 the right way; mark met); 6% for the splittings at K between the layers of WSe₂ (2 values; 36% in changes between like cases, with 1 of 1 the right way; mark met); 7% for bilayers' shear modes (10 values, mostly too low; 29% in changes between like cases, with 4 of 4 the right way; mark met); 6% for their breathing modes (7 values, mostly too low; 48% in changes between like cases, with 5 of 5 the right way; mark met); 51% for a shear wall's width in WS₂ (Weston et al., arXiv:1911.12664, who don't define it; 1 value, too high; mark missed); 0.3% for hexagonal layers' lattice constants, against their bulk crystals' (11 values, mostly too high; 2.2% in changes between like cases, with 53 of 53 the right way; mark met); 1.6% for the distances between layers' middles, against their bulk crystals' (13 values, mostly too high; 3.4% in changes between like cases, with 67 of 67 the right way; mark met). The marks are our own, and were set beforehand.", "Barriers and binding energies weren't checked against measurements. In an early sample of these bilayers, the bridge's energy differs from the RPA's by 6% (40 cases, and 30% at worst) in r²SCAN+rVV10, and by 77% (40 cases, mostly above, and 124% at worst) in HSE06-D3(BJ). Neither the RPA nor HSE06-D3(BJ) has its own spacings, on which that energy depends steeply.", "The LDA has no long-range dispersion. Its binding energies in an early sample of bilayers differ from r²SCAN+rVV10's by 34% (144 cases, mostly below, and 50% at worst).", "In an early sample, Quantum ESPRESSO differs from VASP by 7% (47 cases, mostly below, and at worst −9.9 against +1.9 mV) in the step, and 11% (56 cases, mostly below, and 18% at worst) in the bridge's energy. Each such percentage is the sum of the differences' sizes over the sum of the values'. A later case can differ by more than the sample's worst.", "A Janus layer's own step differs between the codes through Quantum ESPRESSO's potentials, which were made for PBE. In one MoSSe layer its step is 11% under VASP's with PseudoDojo's and 5% over with SG15's, while harder potentials move VASP's by under 2%.", "Band edges and gaps weren't checked against measurements. These methods' gaps, HSE06's included, are usually under a free layer's quasiparticle gap.", "Sliding needn't be the easiest way out of a hollow, since a layer of this type can also change into its β form. "], "doubts": ["Some of these results are doubtful; see the notes after them."], "layers_from_the_bottom": [{"layer": "α-In₂Se₃-type Ga₂Te₃ (fourfold side down)", "structure": "of α-In₂Se₃'s type", "r²SCAN+rVV10": {"own_lattice_constant_A": 4.093, "strain_percent": 0.0, "size_of_its_own_step_V": 0.88}}, {"layer": "α-In₂Se₃-type Ga₂Te₃ (fourfold side up)", "structure": "of α-In₂Se₃'s type", "r²SCAN+rVV10": {"own_lattice_constant_A": 4.093, "strain_percent": 0.0, "size_of_its_own_step_V": 0.88}}], "symmetry": "The pair has a centre of inversion at every shift, so no stacking has a dipole, and it isn't a sliding ferroelectric.", "lattice_constant_A": {"r²SCAN+rVV10": 4.093}, "stackings": {"first hollow": {"sites": "AbBcA BcAaB", "spacing_A": {"r²SCAN+rVV10": 3.296}, "upward_force_left_on_the_upper_layer_eV_per_A_per_cell": {"HSE06-D3(BJ)": -0.154}, "shear_mode_of_rigid_layers_per_cm": {"r²SCAN+rVV10": 12.5}, "breathing_mode_of_rigid_layers_per_cm": {"r²SCAN+rVV10": 18.4}, "gap_eV": {"r²SCAN+rVV10": 0.284, "HSE06": 0.607}, "valence_and_conduction_edges_against_the_vacuum_above_eV": {"r²SCAN+rVV10": [-4.473, -4.189], "HSE06": [-4.615, -4.008]}, "their_places": {"r²SCAN+rVV10": ["0.30 of the way from Γ to M, with 50% and 50% on the layers from the bottom", "0.83 of the way from Γ to M, with 50% and 50% on the layers from the bottom"], "HSE06": ["0.30 of the way from Γ to M, with 50% and 50% on the layers from the bottom", "0.87 of the way from Γ to M, with 50% and 50% on the layers from the bottom"]}}, "second hollow": {"sites": "AbBcA CaBbC", "energy_over_the_first_hollow_meV_per_cell": {"r²SCAN+rVV10": 19.22, "HSE06-D3(BJ)": 40.45}, "spacing_A": {"r²SCAN+rVV10": 3.442}, "upward_force_left_on_the_upper_layer_eV_per_A_per_cell": {"HSE06-D3(BJ)": -0.137}, "shear_mode_of_rigid_layers_per_cm": {"r²SCAN+rVV10": 9.9}, "breathing_mode_of_rigid_layers_per_cm": {"r²SCAN+rVV10": 18.8}, "note_on_the_edges": "In LDA the filled and empty bands cross or nearly touch, so there is little or no gap.", "gap_eV": {"r²SCAN+rVV10": 0.162, "HSE06": 0.486}, "valence_and_conduction_edges_against_the_vacuum_above_eV": {"r²SCAN+rVV10": [-4.475, -4.313], "HSE06": [-4.615, -4.129]}, "their_places": {"r²SCAN+rVV10": ["0.30 of the way from Γ to M, with 50% and 50% on the layers from the bottom", "M, with 50% and 50% on the layers from the bottom"], "HSE06": ["0.30 of the way from Γ to M, with 50% and 50% on the layers from the bottom", "M, with 50% and 50% on the layers from the bottom"]}}, "eclipsed": {"sites": "AbBcA AbCcA", "energy_over_the_first_hollow_meV_per_cell": {"r²SCAN+rVV10": 109.41, "HSE06-D3(BJ)": 204.48}, "spacing_A": {"r²SCAN+rVV10": 4.2}, "upward_force_left_on_the_upper_layer_eV_per_A_per_cell": {"HSE06-D3(BJ)": -0.097}}}, "sliding_between_the_hollows": {"methods_agree_on_the_lower_hollow": "yes"}, "r²SCAN+rVV10_along_the_long_diagonal": {"shift_from_the_eclipsed_stacking_A": [0.0, 2.363, 2.954, 3.545, 4.726, 5.908], "energy_meV_per_cell": [109.41, 0.0, 1.91, 18.65, 19.22, 44.68], "spacing_A": [4.2, 3.296, 3.315, 3.414, 3.442, 3.566]}, "r²SCAN+rVV10_structure_in_the_first_hollow": {"cell_A": [[3.5448, -2.0466, 0.0], [3.5448, 2.0466, 0.0], [0.0, 0.0, 31.0]], "fractional_positions": {"Te": "0.0000 0.0000 0.2246; 0.3333 0.3333 0.3468; 0.0000 0.0000 0.4468; 0.3333 0.3333 0.5532; 0.0000 0.0000 0.6532; 0.3333 0.3333 0.7754", "Ga": "0.3333 0.3333 0.2646; 0.6667 0.6667 0.4022; 0.6667 0.6667 0.5978; 0.0000 0.0000 0.7354"}}, "notes_on_the_results": {"doubts": ["In rev-vdW-DF2, rev-vdW-DF2 with spin–orbit coupling, optB86b-vdW and LDA the gap in the first hollow is under 0.15 eV, or closed (bands that overlap can show as a negative gap, or as a small positive one). So small a gap is rough, since the k-mesh and the smearing can move it by a few hundredths of an eV or more.", "In rev-vdW-DF2, rev-vdW-DF2 with spin–orbit coupling, optB86b-vdW and LDA the gap in the second hollow is under 0.15 eV, or closed (bands that overlap can show as a negative gap, or as a small positive one). So small a gap is rough, since the k-mesh and the smearing can move it by a few hundredths of an eV or more.", "A layer's own planes slip into another stacking at these shifts from the eclipsed one, with these energies a cell over the first hollow: in r²SCAN+rVV10 at 1.2 Å (−138 meV) and 4.1 Å (−77 meV); in rev-vdW-DF2 at 1.2 Å (−75 meV); in optB86b-vdW at 1.2 Å (−57 meV). Holding its mean place shears it, which can set that off. Those points are left out below, and where one lies between the hollows no barrier, stress or wall is given. In the hollows the layers may keep their form only by symmetry.", "In rev-vdW-DF2, optB86b-vdW and LDA a layer's own planes begin to slip between the hollows, and may give way between the sampled shifts, so no barrier, stress or wall is given.", "In rev-vdW-DF2, optB86b-vdW and LDA at least one stacking is a semimetal, so the barriers, and any energies from the usual k-points, are rough. "]}, "run_times": ["r²SCAN+rVV10 relaxation in VASP, 3 runs (5 atoms): 165 to 634 s each on 8 vCPUs (Intel Xeon).", "r²SCAN+rVV10 relaxation in VASP, 19 runs (10 atoms): 451 to 3,289 s each on 16 vCPUs (AMD EPYC, Intel Xeon).", "r²SCAN+rVV10 single point and bands in VASP, 3 runs (10 atoms): 287 to 383 s each on 32 vCPUs (AMD EPYC).", "r²SCAN+rVV10 single points in VASP, 2 runs (10 atoms): 734 to 1,089 s each on 16 vCPUs (AMD EPYC, Intel Xeon).", "rev-vdW-DF2 relaxation in VASP, 5 runs (5 to 10 atoms): 84 to 374 s each on 8 vCPUs (AMD EPYC, Intel Xeon).", "rev-vdW-DF2 relaxation in VASP, 8 runs (10 atoms): 314 to 1,900 s each on 16 vCPUs (AMD EPYC, Intel Xeon).", "rev-vdW-DF2 single point and bands in VASP, 2 runs (10 atoms): 215 to 261 s each on 16 vCPUs (AMD EPYC).", "rev-vdW-DF2 single point and bands with spin–orbit coupling in VASP, 4 runs (10 atoms): 575 to 784 s each on 32 vCPUs (AMD EPYC).", "rev-vdW-DF2 single point and bands in VASP, 2 runs (10 atoms): 182 to 574 s each on 32 vCPUs (AMD EPYC, Intel Xeon).", "rev-vdW-DF2 single points in VASP, 2 runs (10 atoms): 629 to 664 s each on 8 vCPUs (AMD EPYC).", "optB86b-vdW relaxation in VASP, 5 runs (5 to 10 atoms): 79 to 483 s each on 8 vCPUs (AMD EPYC).", "optB86b-vdW relaxation in VASP, 7 runs (10 atoms): 197 to 1,835 s each on 16 vCPUs (AMD EPYC, Intel Xeon).", "optB86b-vdW single point and bands in VASP, 2 runs (10 atoms): 154 to 264 s each on 16 vCPUs (AMD EPYC).", "optB86b-vdW single point and bands in VASP, 2 runs (10 atoms): 349 to 579 s each on 32 vCPUs (Intel Xeon).", "optB86b-vdW single points in VASP, 2 runs (10 atoms): 586 to 641 s each on 8 vCPUs (AMD EPYC).", "LDA relaxation in VASP, 5 runs (5 to 10 atoms): 42 to 531 s each on 8 vCPUs (AMD EPYC).", "LDA relaxation in VASP, 7 runs (10 atoms): 398 to 1,884 s each on 16 vCPUs (AMD EPYC, Intel Xeon).", "LDA single point and bands in VASP, 2 runs (10 atoms): 127 to 180 s each on 16 vCPUs (AMD EPYC).", "LDA single point and bands in VASP, 2 runs (10 atoms): 265 to 413 s each on 32 vCPUs (Intel Xeon).", "LDA single points in VASP, 2 runs (10 atoms): 339 to 607 s each on 8 vCPUs (AMD EPYC).", "HSE06-D3(BJ) single point in VASP, 4 runs (10 atoms): 3,894 to 11,153 s each on 32 vCPUs (AMD EPYC, Intel Xeon).", "r²SCAN+rVV10 single points with spin in VASP, 2 runs (10 atoms): 797 to 902 s each on 16 vCPUs (AMD EPYC).", "r²SCAN+rVV10 single points of the layers, together and alone, in VASP, 2 runs (10 atoms): 326 to 438 s each on 16 vCPUs (AMD EPYC, Intel Xeon).", "r²SCAN+rVV10 relaxation in VASP, 4 runs (10 atoms): 1,434 to 1,945 s each on 32 vCPUs (AMD EPYC)."]}